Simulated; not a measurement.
{"title": "FNO breaking the Si–N back bond (to *NH) of (*N)₂(*NH)SiF, on β-Si₃N₄(0001) with 6.0 F and 6.0 NH per nm²", "sort": "cleavage of a back bond", "process": "chemical etching, by neutral molecules or atoms in a vacuum, with no ions, light or solvent", "equation": "(*N)₂(*NH)SiF + FNO(g) → (*N)₂SiF₂ + *NH(NO)", "notation": "A star marks an atom that is bound to the rest of the solid, a dot a dangling bond, and (g) one molecule or atom in the gas.", "surface": "β-Si₃N₄(0001) with 6.0 F and 6.0 NH per nm².", "molecules": ["FNO, nitrosyl fluoride"], "series": [{"series": "A molecule breaks one of a surface atom's bonds (the proton's relay: none; the surface: β-Si₃N₄(0001) with 6.0 F and 6.0 NH per nm²; the site: 1; the bond: to *NH (a back bond); the atom's end groups: F; the atom's bonds to the solid: 3)", "what_changes": "the etchant", "here": "FNO"}, {"series": "A molecule breaks one of a surface atom's bonds (the etchant: FNO; the proton's relay: none; the atom's end groups: F; the atom's bonds to the solid: 3; the kind of bond: one to the solid)", "what_changes": "the surface and its site, and where an atom has unlike bonds the one that breaks", "here": "β-Si₃N₄(0001) with 6.0 F and 6.0 NH per nm²; site 1; (*N)₂(*NH)SiF; bond to *NH (a back bond)"}, {"series": "A molecule breaks one of a surface atom's bonds (the etchant: FNO; the proton's relay: none; the surface: β-Si₃N₄(0001) with 6.0 F and 6.0 NH per nm²; the site: 1; the atom's end groups at first: F; the kind of bond: one to the solid; the earlier steps' gas: HF)", "what_changes": "the number of earlier steps on that atom", "here": "0, (*N)₂(*NH)SiF, bond to *NH (a back bond)"}], "method": {"slab": "The slab was cut from the bulk crystal, with five atomic planes. Its lowest layers are held at the bulk's places, and their cut bonds are capped with H. Its top was annealed with the learned potential PET-MAD-S 1.6, and r²SCAN+rVV10 then chose among several forms. For this record DFT relaxed all but the 60 held atoms of the slab's 141 (Si₄₅N₆₀H₂₇F₉), in a periodic cell of 13.16 by 13.16 Å at 120° (1.50 nm²) that is 25 Å high. The cell's sides and the held atoms' places were set beforehand, with our DFT code, another plane-wave PAW code.", "dft": "Plane-wave PAW DFT in VASP 6.6.1, with a cutoff of 500 eV, the Γ point alone, Gaussian smearing of 0.01 eV and a dipole correction. Each gas is one molecule in a box, at the same cutoff. The PAW datasets are VASP's F_GW_new, H_GW, N_GW_new, O_GW_new and Si, whose projectors are applied in real space on slabs. Structures were converged on r²SCAN+rVV10's own forces, to 0.03 eV/Å unless a doubt says otherwise, by our optimiser, in which a learned potential only chooses the next point. Each energy is then a single point from a fresh start, with its total moment held at a whole number. Where a closed shell on a slab had orbitals that polarise easily, or a narrow gap, a start with opposed moments was tried too, and a triplet if that won, if the gap was narrow or, in r²SCAN+rVV10, if one atom had filled and empty levels close together. A molecule with a small gap was tried at other total moments. Other methods began from r²SCAN+rVV10's moments, and on a slab kept an open shell's total. The lowest state is given, and that search can miss a lower one. The values in HSE06-D3(BJ), rev-vdW-DF2 and RPBE are such single points on r²SCAN+rVV10's structures, and not those methods' own minima or saddles. RPBE has no dispersion term, so can put a state that dispersion binds, as it does a large adsorbed molecule, far too high. Short launches in RPBE start each run, seed its spins, and print the charges of r²SCAN+rVV10's orbitals, which they then hold still. Their energies and forces, of which VASP can warn, aren't used. HSE06's exact exchange is on VASP's coarser grid (PRECFOCK = Fast), which by an estimate puts about 1% of such cases off by 0.02 to 0.05 eV, or over 10% of a small value.", "search": "Paths were searched with the potential PET-MAD (PET-MAD-S 1.6, learned from r²SCAN without spin), with D3(BJ) added. From 1 choice of reacting atoms it relaxed 104 poses with the bonds half made, tried to climb from 10 of them to saddles, and drove the bonds from 10 other starts, and found 19 paths, repeats included. 4 of the lowest paths were then tried in DFT. The record gives one that runs downhill from the gas if there is one, and otherwise the lowest, preferring those without side reactions. Each saddle has a negative curvature in DFT, and was followed down on both sides. A lower path, or another reaction altogether, may exist. Any barrier between the gas and the path's start wasn't searched for in DFT. Beside those counts, a second search from 30 new starts, with another learned potential, offered DFT one further path. Paths that begin after some other reaction were refused. The lowest product was also sought by a second search, from new starts.", "clusters": "A value “on a cluster” is the slab's in HSE06-D3(BJ), plus the named method's less HSE06-D3(BJ)'s on H8F2N4OSi2, which is cut from each structure around the reacting atoms, with H on its 7 cut bonds. A gas is its own cluster. Those runs are PySCF's, all-electron and scalar-relativistic (X2C), with density fitting and no counterpoise correction. The functionals are in x2c-TZVPPall with added diffuse functions, and the VV10 and rVV10 terms are evaluated on densities that were converged without them. CCSD(T) is on restricted Hartree–Fock orbitals in x2c-TZVPPall, with a frozen core, and without the empty natural orbitals that MP2 and HSE06 hardly fill. MP2 adds those orbitals and the step to x2c-QZVPPall with diffuse functions, without extrapolating. Whatever the cluster leaves out, such as most of a molecule's binding by dispersion, stays the hybrid's. As a test of the cut, the change from r²SCAN+rVV10 to HSE06-D3(BJ) in the barrier differs by 0.01 eV between cluster and slab, or 1% of that value. In six steps of deposition, ωB97M-V's values on a cluster lay a mean 0.07 eV (6%) from its values on the whole slab in our DFT code, mostly binding more, and 0.19 eV (25%) for one adsorption.", "zero_point_terms": "They are harmonic, from the vibrations of 10 atoms at and around the reacting bonds, with all the others held. DFT's are from central differences of 0.03 Å, which soften the turning of an X–H, so that a free H₂'s or HF's reads up to about 200i cm⁻¹. "}, "known_errors": ["Where 17 saddles from the same search were set against experiments, mostly for small molecules on silicon and metals, r²SCAN+rVV10's energy from the gas was off by 0.38 eV on average (70% of their mean size), and too low in 16. Against seven measured activation energies of eliminations from silanes, halodisilanes and germanes in the gas, r²SCAN+rVV10 with zero-point terms was off by 0.18 eV on average (8%), and missed our mark on the changes between like reactions (0.28 eV off, or about 100% of their mean size). On those molecules ωB97M-V (7%) and CCSD(T) (5%) met our marks. The highest step of one atom's removal didn't predict the measured activation energies of eight whole etches of Si and SiO₂, and missed our mark. Three of those, all by halogens or their atoms, had a stage for which no path to a stable product was found, and the other five were off by 0.8 eV on average (about 80%). These checks, and any counts of repeated searches, are from calculations in our DFT code, another code. The quickest 26 of 28 steps that were searched afresh in both codes had the same sort of outcome, though in one a search found only a part of the path. Their r²SCAN+rVV10 barriers and other energies differed by a mean 0.018 eV (under 2%), and by at most 0.05 eV but for two reaction energies (0.13 and 0.28 eV), whose searches probably found different products. The other 2 weren't compared.", "In a random 44 steps with a whole barrier, a harder search from another seed moved that by a mean 0.04 eV (3%), and lowered no highest saddle by over 0.05 eV, but in two it found only a barrier 0.3 or 0.5 eV (5 or 48%) higher. Of eight with a partial or stray path, it lowered one by 1.05 eV (75% of those barriers' mean). Of 11 with no barrier, it gave a saddle in one. ", "Energies are electronic ones, extrapolated to no smearing, with no zero-point, thermal or entropy terms and no spin–orbit coupling. They hold for this slab and coverage, and the slab's size wasn't varied for this case."], "doubts": ["In this step both of the molecule's halves form new bonds. A step in which one atom is taken and the rest escapes as a radical wasn't searched, and may be easier."], "reacting_bonds": {"mechanism_searched": "The reacting Si atom gains F, and the N atom from which it parts gains NO.", "site_and_mechanism": "directly", "bonds_to_form": ["Si85–F142", "N99–N143"], "bonds_to_break": ["F142–N143", "Si85–N99"]}, "outcome": "Two saddles were found on the path.", "values": [{"quantity": "barrier", "definition": "The energy of saddle 2 less that of the adsorbed complex. It's the path's largest rise from a minimum to a later saddle. The path itself starts 0.14 eV above the latter, and no barrier between those two was calculated. Each method takes its own largest such value, among the sound states that it calculated, so in CCSD(T) on a cluster, HSE06-D3(BJ) and ωB97M-V on a cluster it's from the adsorbed complex to saddle 1.", "eV": {"r²SCAN+rVV10": 1.2, "CCSD(T) on a cluster": 1.47, "HSE06-D3(BJ)": 1.39, "rev-vdW-DF2": 1.26, "RPBE": 1.86, "ωB97M-V on a cluster": 1.58}, "agreement": "The slab's 3 methods with dispersion span 0.19 eV, or 16% of r²SCAN+rVV10's value.", "zero_point_term_to_add_eV": {"r²SCAN+rVV10": 0.04}}, {"quantity": "saddle's energy from the gas", "definition": "The energy of saddle 2 less that of the reactants apart. It's negative where the saddle lies below the gas's level. Each method takes its own largest such value, among the sound states that it calculated, so in CCSD(T) on a cluster, HSE06-D3(BJ) and ωB97M-V on a cluster it's from the reactants apart to saddle 1.", "eV": {"r²SCAN+rVV10": 0.8, "CCSD(T) on a cluster": 1.2, "HSE06-D3(BJ)": 1.13, "rev-vdW-DF2": 0.96, "RPBE": 1.94, "ωB97M-V on a cluster": 1.32}, "agreement": "The slab's 3 methods with dispersion agree on the sign, and span 0.33 eV, or 41% of r²SCAN+rVV10's value. RPBE, without dispersion, has the same sign as r²SCAN+rVV10.", "zero_point_term_to_add_eV": {"r²SCAN+rVV10": 0.06}}, {"quantity": "reverse barrier", "definition": "The energy of saddle 1 less that of intermediate 1. It's the largest such rise on the way back from the path's end. Each method takes its own largest such value, among the sound states that it calculated, so in CCSD(T) on a cluster, HSE06-D3(BJ) and ωB97M-V on a cluster it's from the path's end to saddle 1.", "eV": {"r²SCAN+rVV10": 0.2, "CCSD(T) on a cluster": 0.4, "HSE06-D3(BJ)": 0.37, "rev-vdW-DF2": 0.19, "RPBE": 0.13, "ωB97M-V on a cluster": 0.53}, "agreement": "The slab's 3 methods with dispersion span 0.18 eV, or 90% of r²SCAN+rVV10's value.", "zero_point_term_to_add_eV": {"r²SCAN+rVV10": -0.03}}, {"quantity": "largest rise", "definition": "Each method's own largest rise from one state to a later one, between the reactants and the products, among the states that it calculated. In r²SCAN+rVV10 it's from the adsorbed complex to saddle 2.", "eV": {"r²SCAN+rVV10": 1.2, "CCSD(T) on a cluster": 1.47, "HSE06-D3(BJ)": 1.39, "rev-vdW-DF2": 1.26, "RPBE": 1.94, "ωB97M-V on a cluster": 1.58}, "agreement": "The slab's 3 methods with dispersion span 0.19 eV, or 16% of r²SCAN+rVV10's value.", "zero_point_term_to_add_eV": {"r²SCAN+rVV10": 0.04}}, {"quantity": "adsorption energy", "definition": "The energy of the adsorbed complex less that of the reactants apart. It's negative where the gas binds, before it reacts. Only places near the reacting sites were searched.", "eV": {"r²SCAN+rVV10": -0.39, "CCSD(T) on a cluster": -0.28, "HSE06-D3(BJ)": -0.25, "rev-vdW-DF2": -0.3, "RPBE": 0.08, "ωB97M-V on a cluster": -0.26}, "agreement": "The slab's 3 methods with dispersion agree on the sign, and span 0.14 eV, or 36% of r²SCAN+rVV10's value. RPBE, without dispersion, has the opposite sign to r²SCAN+rVV10.", "zero_point_term_to_add_eV": {"r²SCAN+rVV10": 0.02}}, {"quantity": "reaction energy", "definition": "The energy of the path's end less that of the reactants apart. It's negative where the step releases energy. The product is the minimum in which this path ends, and may not be the lowest.", "eV": {"r²SCAN+rVV10": 0.69, "CCSD(T) on a cluster": 0.8, "HSE06-D3(BJ)": 0.76, "rev-vdW-DF2": 0.87, "RPBE": 1.83, "ωB97M-V on a cluster": 0.79}, "agreement": "The slab's 3 methods with dispersion agree on the sign, and span 0.18 eV, or 26% of r²SCAN+rVV10's value. RPBE, without dispersion, has the same sign as r²SCAN+rVV10.", "zero_point_term_to_add_eV": {"r²SCAN+rVV10": 0.1}}], "rate_constants": {"about": "log₁₀ of rates in s⁻¹ over one saddle at one site, by harmonic transition-state theory. Each takes its method's energies, and r²SCAN+rVV10's quantum vibrations of the atoms that the zero-point terms cover, with those under 50 cm⁻¹ raised to that. The spread is that of the methods with dispersion. It isn't the whole error, since tunnelling, other paths, anharmonic motion and the other atoms' entropy are left out. None is given where a barrier is too low for the theory, or from a molecule that the method binds by under 3kT. They haven't been checked against measurements, and aren't rates of growth or etching.", "tables": [{"of": "From the gas over saddle 2. It's for a free site and an ideal gas at 1 Torr, and holds while adsorbed molecules mostly desorb again. None is given where they would mostly fill the site. In CCSD(T) on a cluster, HSE06-D3(BJ) and ωB97M-V on a cluster another of the path's rises is larger, so there the step can be slower than this.", "rates": [{"celsius": 25, "log10_per_second": {"r²SCAN+rVV10": -14.6, "CCSD(T) on a cluster": -16.7, "HSE06-D3(BJ)": -17.4, "rev-vdW-DF2": -17.2, "RPBE": -33.8, "ωB97M-V on a cluster": -17.1}, "spread_in_decades": 2.8}, {"celsius": 250, "log10_per_second": {"r²SCAN+rVV10": -8.2, "CCSD(T) on a cluster": -9.4, "HSE06-D3(BJ)": -9.9, "rev-vdW-DF2": -9.7, "RPBE": -19.2, "ωB97M-V on a cluster": -9.7}, "spread_in_decades": 1.7}, {"celsius": 600, "log10_per_second": {"r²SCAN+rVV10": -4.7, "CCSD(T) on a cluster": -5.4, "HSE06-D3(BJ)": -5.7, "rev-vdW-DF2": -5.6, "RPBE": -11.3, "ωB97M-V on a cluster": -5.6}, "spread_in_decades": 1.0}]}, {"of": "From the adsorbed complex over saddle 2. The molecule can desorb instead, so this doesn't rank gases by how readily they react. In CCSD(T) on a cluster, HSE06-D3(BJ) and ωB97M-V on a cluster another of the path's rises is larger, so there the step can be slower than this.", "rates": [{"celsius": 25, "log10_per_second": {"r²SCAN+rVV10": -10.1, "CCSD(T) on a cluster": -10.2, "HSE06-D3(BJ)": -10.6, "rev-vdW-DF2": -11.2, "RPBE": null, "ωB97M-V on a cluster": -10.3}, "spread_in_decades": 1.1}, {"celsius": 250, "log10_per_second": {"r²SCAN+rVV10": -1.4, "CCSD(T) on a cluster": -1.5, "HSE06-D3(BJ)": -1.7, "rev-vdW-DF2": -2.0, "RPBE": null, "ωB97M-V on a cluster": -1.5}, "spread_in_decades": 0.6}, {"celsius": 600, "log10_per_second": {"r²SCAN+rVV10": 3.2, "CCSD(T) on a cluster": 3.2, "HSE06-D3(BJ)": 3.0, "rev-vdW-DF2": 2.8, "RPBE": null, "ωB97M-V on a cluster": 3.1}, "spread_in_decades": 0.4}]}, {"of": "Backwards from intermediate 1 over saddle 1. In HSE06-D3(BJ) and ωB97M-V on a cluster another of the path's rises is larger, so there the step can be slower than this.", "rates": [{"celsius": 25, "log10_per_second": {"r²SCAN+rVV10": 9.6, "CCSD(T) on a cluster": 6.7, "HSE06-D3(BJ)": 9.4, "rev-vdW-DF2": 9.9, "RPBE": 10.9, "ωB97M-V on a cluster": 8.4}, "spread_in_decades": 3.2}, {"celsius": 250, "log10_per_second": {"r²SCAN+rVV10": 11.1, "CCSD(T) on a cluster": 9.4, "HSE06-D3(BJ)": 10.9, "rev-vdW-DF2": 11.2, "RPBE": 11.8, "ωB97M-V on a cluster": 10.3}, "spread_in_decades": 1.8}, {"celsius": 600, "log10_per_second": {"r²SCAN+rVV10": 11.8, "CCSD(T) on a cluster": 10.8, "HSE06-D3(BJ)": 11.7, "rev-vdW-DF2": 11.9, "RPBE": 12.3, "ωB97M-V on a cluster": 11.4}, "spread_in_decades": 1.1}]}]}, "notes": ["A separate search over sites and conformers found no product of this equation alone that lies more than 0.05 eV below this path's."], "states": {"about": "All of these are r²SCAN+rVV10's, unless a key names another method. An atom's number is its place in the cell, and a bonded neighbour is any atom within about 1.3 times the sum of the covalent radii, which at a saddle can be a mere contact. Energies count from the surface before the step, with any arriving gas far away. An imaginary wavenumber is from DFT's curvature along a direction that the optimiser's model gave, so its size is roughly a lower limit. Stiff vibrations are the harmonic ones above 1300 cm⁻¹, of the atoms around the reacting bonds alone. A slab's gap and edges are those of the whole thin slab at its k-points, surface states and underside included, so they aren't the material's own. Where a molecule has no bound empty level, its LUMO is a state of its box. The dipole is the whole cell's, and is positive where its positive end is on top. Bader's charges are from VASP's smooth valence density, in basins that critic2 found, and in tests lay up to 0.23 e from those of our DFT code (about 6% of Si's, and 10% of H's). ", "in_order": [{"state": "the surface before the step", "is": "a minimum", "lengths_Å": {"Si85–N99": 1.69}, "stiff_vibrations_per_cm": [3535], "bonded_neighbours_Å": {"Si85": "F133 1.60, N99 1.69, N94 1.71, N79 1.72", "N99": "H132 1.01, Si85 1.69, Si72 1.71"}, "bader_charges_e": {"Si85": 3.15, "N99": -2.01}, "gap_eV": {"r²SCAN+rVV10": 4.59, "HSE06-D3(BJ)": 4.98}, "band_edges_from_the_vacuum_eV": {"r²SCAN+rVV10": {"highest_filled": -6.26, "lowest_empty": -1.67}, "HSE06-D3(BJ)": {"highest_filled": -6.93, "lowest_empty": -1.95}}, "dipole_e_Å": -0.95, "angles_deg": {"Si85–N99–Si72": 128}}, {"state": "the arriving gas", "is": "a molecule of NOF", "lengths_Å": {"F142–N143": 1.54}, "stiff_vibrations_per_cm": [1976], "bonded_neighbours_Å": {"F142": "N143 1.54", "N143": "O144 1.13, F142 1.54"}, "bader_charges_e": {"F142": -0.39, "N143": 0.9}, "homo_lumo_gap_eV": {"r²SCAN+rVV10": 4.02, "HSE06-D3(BJ)": 5.59}}, {"state": "the adsorbed complex", "is": "a minimum off the path, the lowest that was found with the gas whole, which may lie at another site", "energy_eV": -0.39, "lengths_Å": {"F142–N143": 1.6, "F142–H129": 2.18, "F142–H126": 2.25}, "stiff_vibrations_per_cm": [2047, 3486], "bonded_neighbours_Å": {"H126": "N102 1.01", "H129": "N105 1.02", "F142": "N143 1.60", "N143": "O144 1.12, F142 1.60"}, "bader_charges_e": {"H126": 0.48, "H129": 0.51, "F142": -0.44, "N143": 0.97, "sum over the atoms from the gas": 0.01}, "gap_eV": {"r²SCAN+rVV10": 0.8, "HSE06-D3(BJ)": 2.15}, "dipole_e_Å": -0.56}, {"state": "the path's start", "is": "a minimum", "energy_eV": -0.25, "lengths_Å": {"Si85–F142": 3.75, "N99–N143": 3.67, "F142–N143": 1.56, "Si85–N99": 1.69}}, {"state": "saddle 1", "is": "a saddle", "energy_eV": 0.76, "lengths_Å": {"Si85–F142": 1.76, "N99–N143": 2.15, "F142–N143": 2.14, "Si85–N99": 1.8}, "angles_deg": {"N143–F142–Si85": 102, "N99–Si85–F142": 82, "F142–N143–N99": 66, "Si85–N99–N143": 100}, "stiff_vibrations_per_cm": [2085, 3454], "bonded_neighbours_Å": {"Si85": "F133 1.63, F142 1.76, N94 1.72, N99 1.80, N79 1.88", "N99": "H132 1.02, Si72 1.75, Si85 1.80", "F142": "Si85 1.76", "N143": "O144 1.11"}, "bader_charges_e": {"Si85": 3.19, "N99": -1.71, "F142": -0.78, "N143": 0.91, "sum over the atoms from the gas": -0.39}, "gap_eV": {"r²SCAN+rVV10": 1.15, "HSE06-D3(BJ)": 2.22}, "dipole_e_Å": -0.85}, {"state": "intermediate 1", "is": "a minimum", "energy_eV": 0.55, "lengths_Å": {"Si85–F142": 1.67, "N99–N143": 2.07, "F142–N143": 2.75, "Si85–N99": 1.88}, "stiff_vibrations_per_cm": [2096, 3428], "bonded_neighbours_Å": {"Si85": "F133 1.66, F142 1.67, N94 1.74, N79 1.85, N99 1.88", "N99": "H132 1.02, Si72 1.76, Si85 1.88", "F142": "Si85 1.67", "N143": "O144 1.11"}, "bader_charges_e": {"Si85": 3.19, "N99": -1.64, "F142": -0.84, "N143": 0.84, "sum over the atoms from the gas": -0.47}, "gap_eV": {"r²SCAN+rVV10": 0.84, "HSE06-D3(BJ)": 2.06}, "dipole_e_Å": -0.86}, {"state": "saddle 2", "is": "a saddle", "energy_eV": 0.8, "lengths_Å": {"Si85–F142": 1.62, "N99–N143": 1.56, "F142–N143": 2.89, "Si85–N99": 2.33}, "angles_deg": {"N143–F142–Si85": 91, "N99–Si85–F142": 70, "F142–N143–N99": 54, "Si85–N99–N143": 117}, "stiff_vibrations_per_cm": [1777, 3440], "bonded_neighbours_Å": {"Si85": "F142 1.62, F133 1.64, N94 1.72, N79 1.77, N99 2.33", "N99": "H132 1.02, N143 1.56, Si72 1.74, Si85 2.33", "F142": "Si85 1.62", "N143": "O144 1.16, N99 1.56"}, "bader_charges_e": {"Si85": 3.15, "N99": -1.33, "F142": -0.84, "N143": 0.54, "sum over the atoms from the gas": -0.79}, "gap_eV": {"r²SCAN+rVV10": 2.3, "HSE06-D3(BJ)": 3.64}, "dipole_e_Å": -1.17}, {"state": "the path's end", "is": "a minimum", "energy_eV": 0.69, "lengths_Å": {"Si85–F142": 1.6, "N99–N143": 1.4, "F142–N143": 3.23, "Si85–N99": 2.92}, "stiff_vibrations_per_cm": [1401, 1629, 3465], "bonded_neighbours_Å": {"Si85": "F142 1.60, F133 1.61, N94 1.71, N79 1.73", "N99": "H132 1.01, N143 1.40, Si72 1.74", "F142": "Si85 1.60", "N143": "O144 1.20, N99 1.40"}, "bader_charges_e": {"Si85": 3.17, "N99": -1.22, "F142": -0.84, "N143": 0.41, "sum over the atoms from the gas": -0.95}, "gap_eV": {"r²SCAN+rVV10": 2.92, "HSE06-D3(BJ)": 4.44}, "dipole_e_Å": -1.32}]}, "structures": {"about": "Positions in Å of the reacting groups and the atoms that hold them, with the vacuum along +z. The minima and saddles are r²SCAN+rVV10's. The slab is periodic in its plane, so two bonded atoms may be printed a cell apart.", "the path's start": "Si72 -1.16 2.40 11.58; N79 2.00 1.40 11.53; Si85 1.54 2.22 12.98; N94 2.19 3.80 13.13; N99 -0.14 2.35 12.95; H132 -0.58 2.56 13.84; F133 2.06 1.40 14.25; F142 -0.75 2.93 15.86; N143 -2.11 3.69 15.74; O144 -2.58 3.81 16.76", "saddle 1": "Si72 -1.18 2.37 11.54; N79 1.95 1.43 11.62; Si85 1.59 2.22 13.29; N94 2.20 3.82 13.11; N99 -0.19 2.13 12.97; H132 -0.49 1.29 13.46; F133 2.64 1.21 14.02; F142 1.04 2.51 14.93; N143 -0.91 3.33 14.60; O144 -1.49 2.85 15.41", "saddle 2": "Si72 -1.25 2.43 11.50; N79 1.91 1.37 11.65; Si85 1.88 2.05 13.28; N94 2.26 3.73 13.21; N99 -0.40 2.43 13.03; H132 -0.44 1.53 13.50; F133 3.16 1.26 13.90; F142 1.08 1.56 14.60; N143 -1.08 3.39 14.05; O144 -1.07 3.00 15.14", "the path's end": "Si72 -1.31 2.47 11.53; N79 1.97 1.37 11.64; Si85 2.09 2.00 13.26; N94 2.27 3.70 13.21; N99 -0.75 2.64 13.17; H132 -0.43 1.84 13.71; F133 3.26 1.22 14.05; F142 1.03 1.44 14.32; N143 -1.44 3.49 14.03; O144 -1.36 3.19 15.19"}, "notes_on_the_results": {"doubts": ["The crystal's own narrow channels run straight through the slab, to its held back. Its lowest empty level lies at its back."]}, "run_times": ["search for the lowest product with the learned potential PET-MAD and D3(BJ), 2 runs (144 atoms): 584 to 1,123 s each on 16 vCPUs (AMD EPYC).", "search for the step's paths with the learned potential PET-MAD and D3(BJ) (144 atoms): 4,321 s on 16 vCPUs (AMD EPYC).", "starts for a second search with the learned potential PET-MAD and D3(BJ) (144 atoms): 583 s on 8 vCPUs (AMD EPYC).", "searches for saddles and their ends with a learned potential, and not DFT (144 atoms): 49 s on one shared H100.", "single points on a second search's paths with the learned potential PET-MAD and D3(BJ) (144 atoms): 84 s on 4 vCPUs (AMD EPYC).", "first guesses at the step's saddles with the learned potential PET-MAD and D3(BJ) (144 atoms): 637 s on 16 vCPUs (AMD EPYC).", "relaxations with a learned potential, and not DFT (144 atoms): 55 s on one shared H100.", "checks of the proposed structures with the learned potential PET-MAD and D3(BJ) (144 atoms): 24 s on 8 vCPUs (AMD EPYC).", "single points of a molecule or a capped cluster in HSE06-D3(BJ), ωB97M-V, r²SCAN+rVV10, in a triple-zeta basis, in PySCF, 7 runs (3 to 17 atoms): 19 to 183 s each on 8 vCPUs (AMD EPYC, Intel Xeon).", "CCSD(T) of a molecule or a capped cluster in a triple-zeta basis, with MP2 in a quadruple-zeta one, in PySCF, 2 runs (3 to 14 atoms): 12 to 165 s each on 8 vCPUs (AMD EPYC).", "CCSD(T) of a molecule or a capped cluster in a triple-zeta basis, with MP2 in a quadruple-zeta one, in PySCF, 5 runs (17 atoms): 388 to 641 s each on 16 vCPUs (AMD EPYC, Intel Xeon)."]}